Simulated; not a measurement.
{"formula": "Pd3Ga7", "space_group": "Im-3m", "property": "surface energy and work function", "of": {"face": "(1 0 0)", "terminations": ["Pd4Ga4, with PdGa4 at 1.42 Å beneath it as cut", "PdGa4, with 2 Ga at 0.77 Å beneath it as cut"]}, "method": {"name": "r²SCAN on a slab", "program": "dft", "known_error": "In our r²SCAN tests, work functions were 0.2 eV too low on average and up to 0.7 (37 faces of 16 crystals), and five elements' mean surface energies within 21% of measurement; compounds' are untested."}, "notes": ["The surface stress is rough: in our test on one face of a metal, it went from 0.8 to 1.9 N/m with the mesh and the thickness.", "The cut breaks 20.8 Pd–Ga (2.58 to 2.59 Å), 10.4 Ga–Ga (2.88 to 3.10 Å) and 1.3 Pd–Pd (2.74 Å) bonds per nm², for the two new faces together.", "The slab's two sides differ, so its energy and stress are their means, and any pair of numbers is in the order of the terminations.", "The slab is bare and stoichiometric. A learned potential (PET-OMat) chose its cut and starting positions, from which r²SCAN relaxed it, with its middle held. A reconstruction may have been missed, and no other thickness was tried."], "values": {"mean_surface_energy_J_per_m2": 1.19, "work_function_eV": [4.36, 4.07], "mean_tensile_surface_stress_averaged_over_directions_N_per_m": 0.1, "outer_atoms_move_out_from_slab_middle_A": [{"Pd": -0.16, "Ga": -0.04}, {"Ga": -0.4, "Pd": -0.13}]}, "structure": {"cell": {"a": 8.78}, "sites": [["Pd", "12e", 0.3437, 0, 0], ["Ga", "12d", 0.25, 0, 0.5], ["Ga", "16f", 0.1638, 0.1638, 0.1638]], "relaxed_in": "r²SCAN", "starting_structure": "a calculated one from the Materials Project", "slab": {"atoms": 60, "thickness_A": 13.2, "surface_cell": {"a": 8.78, "b": 8.78, "gamma": 90.0}}}, "ground_state": {"method": "r²SCAN", "program": "dft", "energy_above_hull_meV_per_atom": 0, "magnetic_order": "none"}, "notes_on_the_results": {"notes": ["Relaxing forms new Ga–Ga bonds of 2.55 Å in place of severed ones.", "Another cut of this face gives 1.08 J/m².", "Another cut of this face gives 1.24 J/m², as the mean of its two sides."]}, "run_times": {"this_property": ["The learned potential PET-OMat, first guess at the structure, which DFT may not use (20 atoms): 9 s on 4 vCPUs (AMD EPYC).", "The learned potential PET-OMat, screening and relaxations of candidate slabs, 3 runs (at most 112 atoms): from 71 s (1 face) to 6.4 min (7 faces) on 16 vCPUs (AMD EPYC), summing to 9.7 min.", "r²SCAN relaxation in a fixed cell, 6 runs (cell with vacuum): from 47 s (40 atoms, 25 k-points, 5 steps) to 5.7 min (60 atoms, 25 k-points, 10 steps) on 16 vCPUs (AMD EPYC), summing to 15 min.", "r²SCAN single point, 9 runs: from 49 s (20 atoms, 704 k-points) to 4.2 min (60 atoms, 49 k-points, cell with vacuum) on 16 vCPUs (AMD EPYC), summing to 17 min.", "Together these used 11 vCPU-hours.", "These runs were for 6 cuts of its faces together."]}}